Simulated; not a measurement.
{"fragment": "Si2Cl6", "formula": "Si2Cl6", "covered_by": "PF3*, 6 in the cell, or 3.8 a nm²", "face": "PtSi(011)", "about": "Part of a network of reactions for the thermal atomic layer deposition of PtSi on itself. The slab was cut from the crystal at rev-vdW-DF2's lattice (a = 5.657, b = 3.626, c = 5.967 Å), and is 8.2 Å thick, with its lowest 50% of atoms held and Si outermost. In rev-vdW-DF2 it had the lowest surface energy of 37 endings of 9 low-index faces that aren't polar, each in its smallest cell, at chemical potentials midway between those of the film's equilibria with its two neighbouring solids. In rev-vdW-DF2's tests of this slab with Cl, CO and an adatom, a finer k-mesh than the energies' moved an energy of adsorption by up to 0.02 eV (1.4%), and more held layers by 0.11 eV (9.7%), where the percentages are of those energies' mean size.", "method": "Plane-wave PAW DFT in our DFT code. rev-vdW-DF2 made the structures and vibrations, from starts that learned potentials proposed, and r²SCAN+rVV10, optB88-vdW and RPBE are single points on those structures. optB88-vdW is close kin to rev-vdW-DF2, so their agreement shows little. RPBE has no dispersion, so it binds large fragments too weakly, to the slab and to each other. A star marks what is adsorbed. Energies are electronic, with no zero-point energy unless they say so. PET-MAD ran with D3 dispersion. The slab is Pt48Si48, with its lowest 48 atoms held, in a cell of 1.58 nm² by 30 Å, with a dipole correction. Its k-mesh is 2×2 shifted for structures and 2×2 shifted for energies, which are extrapolated from a Gaussian smearing of 0.2 eV. Each energy had a search for lower electronic states. rev-vdW-DF2's also tested for a magnet, and the other methods have spin only where it found one. In a bond or a structure the slab's atoms are marked (s) and the layer's (l), and z is from the slab's highest atom under the layer alone. Atoms count as bonded within 1.22 times the sum of their covalent radii plus 0.1 Å, and hollows of different stacking aren't told apart. Wavenumbers are with the slab held still, so by the reduced mass the stretch of a bond to one of its atoms is too low, by up to about half where that atom is much the lighter. The layer is held still too, so the stretch of a heavy atom's bond to one of its light atoms can be several times too low. The layer's copies are spectators, and whatever the equation names is added to them. Every structure has that same count, which stay whole on the slab but are arranged anew, and its energy is taken against the layer alone, as its own search arranged it, which needn't be the lowest way. What is added can squeeze the spectators into the rest of a small cell, which can cost more than on a wide face at this coverage. Only a metal atom that is added, bare or in a complex, may bond to spectators, and not if one of its ligands is their like. Any other bond to one counts as another species, and so as another step. Whether such a layer would form, or last at a process's temperature, isn't tested here.", "the_layer_alone_in_rev-vdW-DF2": {"copies_by_their_bonds": {"P to 2 Si": 2, "P to 1 Si": 2, "P to 1 Pt": 2}}, "known_errors": ["Against 9 binding energies of H, O and small molecules on Ru, Rh and Ir, derived from measurements, the mean absolute error was 0.33 eV (29% of the mean size) in rev-vdW-DF2, 0.49 (43%) in r²SCAN+rVV10, 0.33 (29%) in optB88-vdW and 0.29 (25%) in RPBE. In rev-vdW-DF2, all of them were too strong. RPBE's error is mostly that of NH₃ and two alkanes, which it binds too weakly or not at all. In rev-vdW-DF2, 7 differences between them of over 0.2 eV (0.61 on average) were 25% off, and 100% had the right sign. So rev-vdW-DF2 missed our pass mark (0.2 eV and 25%, with differences under 50% off and 85% right in sign). Trends between faces are barely tested. No measured case had a halogen, a precursor or a large ligand, or was on Mo or a compound.", "That check is of clean faces. Among spectators only two values were checked, water's binding among O on Ru and CO's barrier to burning among O on Rh (with 0.44 of a layer, against the measured 0.5), and the mean absolute error was 0.18 eV (20% of the mean size) in rev-vdW-DF2, 0.33 (37%) in r²SCAN+rVV10, 0.18 (21%) in optB88-vdW and 0.27 (30%) in RPBE. These are too few for a pass.", "A lower arrangement may exist. A fragment that is no step's reactant has seldom had such a start.", "Of 161 random states and tops on covered faces, a search twice as long from another seed found one lower by over 0.1 eV for 29 (18%), by 1.12 eV at most, and only a higher one for 25. It found one for 1 of the 2 that had none.", "In 14 random cases with no spin in the narrower cells, VASP's r²SCAN+rVV10 gave the saddles' heights over their two ends within 0.008 eV of this program's on average (1.0% of their mean size), and 0.04 eV at worst."], "search": "The learned potential PET-MAD relaxed 56 starts, and then 32 changes to the lowest. The starts brought the free molecule down onto the layer or into a hole in it, or took its poses from the clean face, so a lower form may lie behind a barrier. Some were set aside, as a spectator rose out of contact with the slab (8 starts); a spectator broke up (3 starts); one of the slab's atoms left its site (1 start). Another learned potential relaxed the lowest again. DFT relaxed 5 of the proposed structures.", "reaction": "Si2Cl6(g) → Si2Cl6*", "its_energy_eV": {"covered": {"rev-vdW-DF2": -0.46, "r²SCAN+rVV10": -0.56, "optB88-vdW": -0.71, "RPBE": 0.36, "range": "1.07 eV, 205% of their mean size (0.25 eV without RPBE)", "signs": "differ, but only by RPBE's"}, "clean": {"rev-vdW-DF2": -0.51, "r²SCAN+rVV10": -0.57, "optB88-vdW": -0.67, "RPBE": 0.34}}, "rise_from_the_clean_face_eV": {"rev-vdW-DF2": 0.04, "r²SCAN+rVV10": 0.01, "optB88-vdW": -0.04, "RPBE": 0.01, "range": "0.08 eV, of values near zero (0.08 eV without RPBE)", "signs": "differ"}, "in_rev-vdW-DF2": {"bonded": "it lies clear of the slab", "bonded_on_the_clean_face": "no bond to the slab", "bonds_to_the_slab_Å": "none, and the nearest contact is 3.46 Å", "own_bonds_Å": {"Cl1–Si2": 2.05, "Si2–Cl3": 2.05, "Si2–Cl4": 2.05, "Si2–Si5": 2.34, "Si5–Cl6": 2.06, "Si5–Cl7": 2.04, "Si5–Cl8": 2.04}, "bader_charge_e": 0.02, "bader_charges_e": {"Cl1": -0.71, "Si2": 2.14, "Cl3": -0.72, "Cl4": -0.71, "Si5": 2.15, "Cl6": -0.72, "Cl7": -0.71, "Cl8": -0.71}, "work_function_eV": {"the_layer_alone": 5.01, "with_it": 4.96}, "wavenumbers_cm-1": "15 19 21 29 32 40 50 62 67 117 119 124 165 167 197 199 228 330 432 558 564 576 578 594", "to_the_nearest_spectators_Å": ["Cl4–F(l) 3.26", "Cl6–F(l) 3.33", "Cl6–F(l) 3.37"], "structure_Å": "Cl1 0.00 0.00 5.20; Si2 1.54 1.15 5.92; Cl3 1.35 1.37 7.94; Cl4 3.33 0.23 5.51; Si5 1.47 3.25 4.89; Cl6 1.22 2.99 2.86; Cl7 3.22 4.25 5.22; Cl8 -0.09 4.32 5.66; F(l) 2.18 -0.60 2.58; F(l) 1.99 6.18 2.31; F(l) -2.01 3.98 2.90"}, "run_times": ["a search for a fragment's layers with the learned potential PET-MAD (144 atoms): 4,446 s on 16 vCPUs (AMD EPYC).", "anneals by molecular dynamics, and relaxations with a learned potential, and not DFT (120 atoms): 120 s on one shared H100.", "relaxations with a learned potential, and not DFT, 2 runs (120 to 128 atoms): 2 s each on one shared H100.", "rev-vdW-DF2 relaxation of a slab in our DFT code, 9 runs (120 to 128 atoms): 235 to 1,156 s each on 16 vCPUs (AMD EPYC, Intel Xeon).", "rev-vdW-DF2 single point on a slab in our DFT code, with a search for lower electronic states, 4 runs (120 to 128 atoms): 74 to 1,064 s each on 16 vCPUs (AMD EPYC, Intel Xeon).", "a search for a fragment's poses with the learned potential PET-MAD (104 atoms): 710 s on 16 vCPUs (AMD EPYC).", "a search for a fragment's poses among spectators with the learned potential PET-MAD (128 atoms): 690 s on 16 vCPUs (AMD EPYC).", "r²SCAN+rVV10 single point on a slab in our DFT code, with a search for lower electronic states, 2 runs (120 to 128 atoms): 711 to 728 s each on 16 vCPUs (Intel Xeon).", "optB88-vdW single point on a slab in our DFT code, with a search for lower electronic states, 2 runs (120 to 128 atoms): 102 to 140 s each on 16 vCPUs (Intel Xeon).", "RPBE single point on a slab in our DFT code, with a search for lower electronic states, 2 runs (120 to 128 atoms): 61 to 154 s each on 16 vCPUs (Intel Xeon).", "rev-vdW-DF2 force constants of an adsorbate by finite differences in our DFT code, 2 runs (128 atoms): 569 to 1,073 s each on 16 vCPUs (AMD EPYC, Intel Xeon)."]}